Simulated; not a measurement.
{"formula": "Na3LiSn2O6", "space_group": "C2/m", "property": "orbital make-up of the electronic states", "method": {"name": "r²SCAN, with Löwdin's projections of the states", "program": "our DFT code", "known_error": "In our tests on 61 crystals, our DFT code and VASP agreed within 0.05 eV on a centre and 1 point on a share nine times in ten, but another choice of orbitals often changes a share by 10 to 60% of itself, and typically moves a centre by 0.1 eV, or by 0.3 for an early metal's d and 0.7 for a metal's p."}, "notes": ["Our DFT code projects the states on free atoms' orbitals, made orthogonal by Löwdin's method, and our own script averages over energy, so counts and shares are approximate.", "A shell's centre is the mean energy of the middle 80% of its filled states, over all its element's atoms, and its marks are the means around their 10% and 90% points. Its count includes its share of the bonds, so a formally empty shell has one too.", "What a shell has below the lowest energy that is counted, as in the 2s bands of N, O and F, is left out, so its count can be short.", "Energies are from the valence-band top, and states are counted down to −12 eV, or −17 for Sn 5s. A shell may have gaps between its marks, so its centre is a mean and needn't be a level. Weight in a distant band can pull a mark far out, and the centre too.", "The shares of the highest filled and the lowest empty state are means over any states that are degenerate with them. Those within 0.3 eV can differ, since a flatter band nearby can outweigh that state.", "These states are calculated without spin–orbit coupling, which would split Sn 5p.", "The remaining notes are on the crystal's structure and ground state.", "The gap in r²SCAN is typically 20 to 30% too narrow, by our tests."], "caution": "Some of these results are doubtful; see the notes after them.", "values": {"filled_shells": {"Sn 5s": {"electrons_per_atom": 0.7, "centre_eV": -5.39, "lower_mark_eV": -6.3, "upper_mark_eV": -4.7}, "Sn 5p": {"electrons_per_atom": 0.9, "centre_eV": -2.93, "lower_mark_eV": -3.7, "upper_mark_eV": -1.6}, "O 2p": {"electrons_per_atom": 5.1, "centre_eV": -1.34, "lower_mark_eV": -4.0, "upper_mark_eV": -0.1}}, "shares_within_0.3_eV_of_the_valence_band_top_percent": {"O 2p": 98, "the rest": 2}, "shares_within_0.3_eV_of_the_conduction_band_bottom_percent": {"Sn 5s": 18, "O 2p": 16, "the rest": 65}, "shares_of_the_highest_filled_state_percent": {"O 2p": 98, "the rest": 2}, "shares_of_the_lowest_empty_state_percent": {"Sn 5s": 18, "O 2p": 13, "the rest": 69}}, "structure": {"cell": {"a": 5.428, "b": 9.397, "c": 5.691, "beta": 108.52}, "sites": [["Na", "2a", 0, 0, 0], ["Na", "4g", 0, 0.3427, 0], ["Li", "2d", 0, 0.5, 0.5], ["Sn", "4h", 0, 0.1673, 0.5], ["O", "4i", 0.2165, 0, 0.7092], ["O", "8j", 0.2477, 0.323, 0.7105]], "relaxed_in": "r²SCAN", "starting_structure": "a calculated one, made by putting other elements into a structure from the Materials Project or the Crystallography Open Database and relaxing it with the learned potential PET-OMat"}, "ground_state": {"method": "r²SCAN", "program": "our DFT code", "energy_above_hull_meV_per_atom": 0, "magnetic_order": "none"}, "notes_on_the_results": {"notes": ["The rest of the states lies in shells that aren't named, such as most elements' outer s, or in no orbital, as between the atoms. At the conduction-band bottom it is so large that the named shells are a poor description. Most metals' empty p shells aren't projected on, so their neighbours' counts and shares take in part of that weight."]}, "run_times": {"this_property": ["Our DFT code, r²SCAN single point with density of states (12 atoms, 180 k-points, 1,584-point k-mesh for the density of states): 40 s on 16 vCPUs (Intel Xeon)."]}}